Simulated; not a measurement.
{"formula": "La3Pt2Au3", "space_group": "Cmcm", "property": "relaxed structure and formation energy", "method": {"name": "r²SCAN", "program": "our DFT code", "known_error": "On alloys and other crystals with few anions or none in our tests, it missed measured formation enthalpies by 0.05 eV per atom and volumes by 1.5% on average. Its competing phases and elements may have used any of our builds. Put on one zero, their energies agreed within 0.13 meV per atom in nine of ten, but about one magnetic run in fifty ended in another state."}, "notes": ["The values with spin–orbit coupling rest on a further run, with no atom moved. All the others leave it out. In our tests on six compounds, our DFT code and VASP differed by 0.01 eV per atom on average in the coupling's effect on the formation energy.", "The hull is built from a list of measured and predicted phases of these elements, in the same method. Most of those were relaxed by a learned potential and then loosely by DFT, which in a few left the potential's cell as it was.", "In our tests the cohesive energies of 22 transition metals missed by 0.4 eV per atom on average, and a compound carries its elements' errors in proportion.", "The states at the Fermi level are averaged over about 0.1 eV.", "A label such as La1 counts that element's sites, in the structure's order.", "The formation energy is relative to double hcp La, fcc Pt and fcc Au.", "Our list of phases has no other structure of this formula, so none was compared."], "structure": {"cell": {"a": 4.164, "b": 10.723, "c": 17.329}, "sites": [["La", "4c", 0, 0.1618, 0.25], ["La", "8f", 0, 0.4227, 0.102], ["Pt", "8f", 0, 0.2825, 0.623], ["Au", "4c", 0, 0.8841, 0.25], ["Au", "8f", 0, 0.1263, 0.0326]], "relaxed_in": "r²SCAN", "before_relaxation": {"source": "a calculated one from the Alexandria database", "space_group": "Cmcm", "cell": {"a": 4.158, "b": 10.725, "c": 17.543}, "sites": [["La", "4c", 0, 0.1671, 0.25], ["La", "8f", 0, 0.4276, 0.1023], ["Pt", "8f", 0, 0.2788, 0.624], ["Au", "4c", 0, 0.8898, 0.25], ["Au", "8f", 0, 0.1301, 0.0307]]}}, "values": {"formation_energy_eV_per_atom": -1.024, "energy_above_hull_meV_per_atom": 15, "cohesive_energy_eV_per_atom": 5.2, "band_gap_eV": 0.0, "states_at_fermi_level_per_eV_per_atom": 0.49, "unenhanced_sommerfeld_coefficient_mJ_per_K2_per_mol_of_atoms": 1.15, "density_g_per_cm3": 12.0, "volume_Å3_per_atom": 24.18, "magnetic_order": "none", "formation_energy_with_spin_orbit_eV_per_atom": -1.011, "band_gap_with_spin_orbit_eV": 0.0, "states_at_fermi_level_with_spin_orbit_per_eV_per_atom": 0.49, "dimensions_of_bonding": 3, "is_polar": false, "nearest_neighbours_Å": {"Pt–Au": 2.78, "La–Au": 2.98, "La–Pt": 3.05}, "neighbours": {"La1": "3 Au (1 at 2.98 and 2 at 3.16 Å), 4 Pt at 3.09 Å and 2 La at 3.80 Å [2 more Au at 3.79 Å]", "La2": "3 Pt (2 at 3.05 and 1 at 3.18 Å), 7 Au at 3.17 to 3.40 Å and 2 La at 3.80 and 3.90 Å", "Pt": "4 Au (2 at 2.78, 1 at 2.83 and 1 at 3.17 Å) and 5 La (2 at 3.05, 2 at 3.09 and 1 at 3.18 Å)", "Au1": "2 Pt at 2.83 Å and 7 La (1 at 2.98, 2 at 3.16 and 4 at 3.33 Å)", "Au2": "3 Pt (2 at 2.78 and 1 at 3.17 Å), 1 Au at 2.94 Å and 5 La (2 at 3.17, 2 at 3.25 and 1 at 3.40 Å)"}, "lowest_mixture_of_other_formulas": [{"formula": "LaAu2", "space_group": "Imma", "share_of_atoms": 0.375, "formation_energy_eV_per_atom": -0.883, "structure_is_from": "the Materials Project"}, {"formula": "LaPtAu", "space_group": "Pnma", "share_of_atoms": 0.375, "formation_energy_eV_per_atom": -1.041, "structure_is_from": "our own calculations"}, {"formula": "LaPt", "space_group": "Cmcm", "share_of_atoms": 0.25, "formation_energy_eV_per_atom": -1.273, "structure_is_from": "the Materials Project"}], "energy_above_that_mixture_meV_per_atom": 15}, "notes_on_the_results": {"notes": ["DFT reaches this structure both by itself and after a learned potential has taken the relaxation's first steps. No distortion of lower symmetry was looked for, except any that an order of spins or orbitals brings, so the crystal may be unstable against one.", "The relaxed crystal is itself among the listed phases, one from Alexandria.", "No lower state came from starting with parallel or opposed spins."]}, "run_times": {"relaxation_and_ground_state": ["The learned potential PET-MAD, first guess at the structure, which DFT may not use (16 atoms): 11 s on 4 vCPUs (Intel Xeon).", "Our DFT code, r²SCAN single point, 4 runs (16 atoms): from 20 s (96 k-points, light settings) to 38 s (40 k-points, spin-polarised) on 4 vCPUs, summing to 1.9 min.", "Our DFT code, r²SCAN single point, 9 runs: from 12 s (16 atoms, 80 k-points, spin-polarised, light settings) to 58 s (32 atoms, 48 k-points, spin-polarised, light settings) on 16 vCPUs, summing to 3.8 min.", "Our DFT code, r²SCAN relaxation, 2 runs (16 atoms): 14 s (40 k-points, 4 steps) and 22 s (120 k-points, 6 steps) on 16 vCPUs (AMD EPYC).", "Our DFT code, r²SCAN single point with band energies (16 atoms, 120 k-points, bands at 130 k-points): 32 s on 16 vCPUs (AMD EPYC).", "Our DFT code, r²SCAN single point with density of states (16 atoms, 54 k-points, 432-point k-mesh for the density of states): 21 s on 16 vCPUs (Intel Xeon).", "Our DFT code, r²SCAN+SOC single point with density of states (16 atoms, 54 k-points, 432-point k-mesh for the density of states): 71 s on 16 vCPUs (AMD EPYC).", "Together these used 1.9 vCPU-hours."]}}